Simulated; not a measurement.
{"formula": "GeS2", "space_group": "P2_1/c", "property": "the gap in a hybrid whose exact exchange follows the crystal's screening at every distance", "method": {"name": "a range-separated dielectric-dependent hybrid, starting from the crystal as relaxed in r²SCAN+rVV10", "program": "dft", "run_in": "DD-RSH-CAM with spin–orbit coupling", "in_general": "DD-RSH-CAM (Chen et al., 2018, Phys. Rev. Materials 2, 073803) has full exact exchange at short range, and at long range a share 1/ε∞, by r²SCAN. Elements beyond Ni bring spin–orbit coupling, except beside some lanthanides. Zero-point motion is omitted. On 37 semiconductors without O or Cu, at measured cells, its mean error was 0.16 eV, and plain HSE06's 0.22. Many oxides' gaps are 0.5 to 1 eV too wide. The DFT code gives the permittivity, the screening and the levels. Our own scripts fit the range, and find the band edges, taking levels between the k-mesh's points from a like hybrid of shorter range."}, "values": {"band_gap_by_DD-RSH-CAM_in_eV": 4.38, "excess_of_the_least_direct_gap_over_the_band_gap_by_DD-RSH-CAM_in_eV": 0, "electronic_permittivity_by_r²SCAN": 4.61, "inverse_range_of_the_screening_in_Å⁻¹": 1.2}, "structure": {"cell": {"a": 6.719, "b": 16.122, "c": 11.445, "beta": 90.79}, "sites": [["Ge", "4e", 0.1576, 0.1527, 0.279], ["Ge", "4e", 0.1734, 0.6925, 0.7761], ["Ge", "4e", 0.329, 0.1516, 0.7208], ["Ge", "4e", 0.3399, 0.5026, 0.7045], ["S", "4e", 0.0731, 0.1691, 0.5998], ["S", "4e", 0.1686, 0.6772, 0.2133], ["S", "4e", 0.1763, 0.6091, 0.622], ["S", "4e", 0.2213, 0.0364, 0.3779], ["S", "4e", 0.2727, 0.1129, 0.1053], ["S", "4e", 0.3293, 0.2442, 0.8633], ["S", "4e", 0.3332, 0.0257, 0.8006], ["S", "4e", 0.4202, 0.6677, 0.9019]], "relaxed_in": "r²SCAN+rVV10", "starting_structure": "a measured one from the Crystallography Open Database"}, "notes_on_the_results": {"notes": ["The DFT code calculated the crystal as relaxed in r²SCAN+rVV10, with no atom moved, and made its orbitals self-consistent in the dielectric-dependent hybrid DD-RSH-CAM. Here its share of exact exchange falls from 100% at short range to 21.7% at long range, and the rest is PBE's. The share is half way down when two electrons are 0.40 Å apart.", "The share at long range is the inverse of the electronic permittivity, which by perturbation theory in r²SCAN is 4.61, the mean of the principal values 3.84, 4.82 and 5.19.", "The inverse range, μ = 1.20 Å⁻¹, is fitted to the screening, as calculated at 2810 wavevectors in the random-phase approximation on r²SCAN's bands.", "Band gap in DD-RSH-CAM, with spin–orbit coupling: 4.38 eV, direct, at Γ. Without the coupling the band gap is the same."]}, "run_times": {"this_calculation": ["r²SCAN DFPT permittivity and Born charges with their ground state (48 atoms, 16 k-points, further k-points of its own for the field's response): 3.8 min on 16 vCPUs (AMD EPYC).", "RPA@r²SCAN dielectric matrix at one q-point with its ground state (48 atoms, 2 k-points, 5,171 empty bands, 100 eV screening cutoff): 15 min on 16 vCPUs (AMD EPYC).", "DD-RSH-CAM single point (48 atoms, 4 k-points): 3.1 min on 32 vCPUs (AMD EPYC).", "DD-RSH-CAM's screened stand-in single point with band energies (48 atoms, 4 k-points, bands at 8 k-points): 7.9 min on 32 vCPUs (AMD EPYC).", "r²SCAN+SOC single point with band energies (48 atoms, 6 k-points, with a search for the band edges over many further k-points): 59 s on 16 vCPUs (AMD EPYC).", "DD-RSH-CAM+SOC single point (48 atoms, 4 k-points): 3.0 h on 32 vCPUs (Intel Xeon).", "DD-RSH-CAM's screened stand-in+SOC single point with band energies (48 atoms, 4 k-points, bands at 1 k-point): 50 min on 32 vCPUs (AMD EPYC).", "Together these used 133 vCPU-hours."]}}